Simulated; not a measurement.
{"formula": "USi3", "space_group": "Pm-3m", "property": "optical response and colour of a metal", "method": {"name": "r²SCAN", "program": "dft", "known_error": "In our tests on 21 metals, its reflectance near 633 nm missed the measured one by 4 percentage points in the median, but by 19 to 28 in copper, TiN and AuAl₂, and in an earlier test by 38 in VN."}, "notes": ["The spectrum is that of independent particles, without local fields or spin–orbit coupling. The free electrons' damping isn't calculated, but taken as 0.1 eV. The transitions between bands are smeared by 0.1 eV, and their lifetimes, which would smooth peaks and dips, are left out.", "A reflectance is a flat surface's at normal incidence, and the colour is that of its mirror reflection in daylight. They and ε are means over polarisations. The film is free-standing and has that mean ε, and the sunlight is AM1.5G. The sphere is far smaller than the wavelength, and a value for a range is a mean over photon energy.", "These are the figures of the magnetic order that is given, and can change much with that order. The plasma energy and colour can be far off if the moments are false. Correlation, which makes the electrons of a narrow f band heavier, is left out, so the real plasma energies are probably lower. Its magnetic order, with its orbitals, has less symmetry than the structure, and so adds to any difference between polarisations. Domains, or warmth, would average that part out. r²SCAN misplaces the f levels of uranium, so the transitions from or to them are unreliable.", "The lowest plasmon is taken as the first energy at which ε₁ rises through zero with an ε₂ under 2, or under 5 if that zero is sharp. The strongest peak of energy loss can lie far higher. Over 8 eV ε₁ often grazes zero, so the plasmon can be many eV wide, and another zero could have counted. Its energy hasn't been tested against measurement.", "The remaining notes are on the crystal's structure and ground state.", "A partly filled 5f shell has several states in r²SCAN, and a calculation can end in one that is up to 0.1 eV per atom above the lowest, with another gap and another ranking of the magnetic orders. In our tests, r²SCAN's volumes for metals with moments on uranium ran from 4% too small to 7% too large.", "DFT can miss strong correlation in the 5f bands of uranium, so the real states at the Fermi level may be quite different."], "caution": "The crystal's structure or ground state is in some doubt; see the notes after the results.", "values": {"unscreened_plasma_energy_of_free_electrons_eV": 5.52, "polarisation_of_plasmon_and_onset": "in the direction in which the crystal conducts best", "lowest_plasmon_eV": 18.15, "interband_onset_eV": null, "reflectance_percent": {"450 nm": 55, "550 nm": 58, "633 nm": 59, "650 nm": 61}, "permittivity_at_633_nm": {"ε1": -2.1, "ε2": 26}, "interband_ε2": {"0.5 eV": 32, "0.75 eV": 31, "1 eV": 65, "1.25 eV": 38, "1.5 eV": 33, "2 eV": 26, "3 eV": 20, "5 eV": 12}, "plasmonic_quality_−ε1/ε2_at_633_nm": 0.08, "colour_CIELAB": {"L*": 81, "a*": 0, "b*": 2, "C*": 2}, "sunlight_absorbed_by_an_opaque_piece_percent": 36, "daylight_through_a_10_nm_film_percent": 17, "width_of_hyperbolic_range_eV": null, "absorption_of_a_small_sphere_in_water_um2_per_um3": {"400 to 700 nm": 11, "700 to 1350 nm": 3.7}, "mean_interband_ε2_from_800_to_2500_nm": 40}, "structure": {"cell": {"a": 4.026}, "sites": [["U", "1a", 0, 0, 0], ["Si", "3c", 0, 0.5, 0.5]], "relaxed_in": "r²SCAN", "starting_structure": "a measured one from the Crystallography Open Database"}, "ground_state": {"method": "r²SCAN", "program": "dft", "energy_above_hull_meV_per_atom": 13, "magnetic_order": "antiferromagnetic"}, "notes_on_the_results": {"notes": ["The free electrons' plasma energy is 5.52 eV (5.7 along a, 5.7 along b and 5.1 along c). The plasmon is given for light polarised in the direction in which the crystal conducts best. That polarisation's ε₁ first rises through zero at 0.81 eV, but with an ε₂ of 36 that is too damped to count as a plasmon. The lowest zero that is sharp, or has little loss, is the plasmon at 18.15 eV.", "Up to 8 eV, the mean ε₂ of the transitions between bands has local peaks of 65 at 1.0 eV and 14 at 6.2 eV. For light polarised in the direction in which the crystal conducts best, the ε₂ of the transitions between bands is already over 1 at 0.3 eV, the lowest energy that is looked at, so no onset is given. A clear window, in which it stays under 1 just above the plasmon, is looked for only where the plasmon lies under 5 eV.", "At 633 nm, depending on the polarisation, the reflectance runs from 58 to 62%, a contrast of 3 points by the unrounded values.", "The absorption of a small sphere of it in water has no strong, clear peak between 0.5 and 5 eV, but rises to 44 μm² per μm³ by 5 eV. The sphere's plasmon needs ε₁ near −3.5 and a small ε₂.", "From 2.72 eV to 2.91 eV, ε₁ is negative for one polarisation and positive for another, and that is the widest of several such stretches. But to count as hyperbolic it has to be larger in size than ε₂ in both, and no such range is 0.05 eV wide. Within that stretch it comes nearest at 2.80 eV, where ε is −1.5 + 21i along a and 0.90 + 21i along c.", "The order of its spins splits polarisations that the structure makes alike, so its contrast between polarisations and any hyperbolic range may owe something to that order, and aren't given as values.", "The remaining notes are on the crystal's structure and ground state.", "The ground state's moments on uranium are the spins alone, without the orbital moments that spin–orbit coupling brings. The real moments on uranium, and their order, may be quite different, and in many such metals they vanish.", "Only some starts reach its moments, and DFT often gives such a metal moments that the real one lacks, so this one's may not be real.", "In its magnetic order, a distortion strains the crystal by up to 0.7%, which is averaged out in the structure that is given.", "Spin–orbit coupling takes the ground state's density of states at the Fermi level from 0.46 to 0.72 per eV per atom. So large a change may come from a sharp peak, and is then unreliable.", "Spin–orbit coupling takes the ground state's largest spin moment from 1.10 to 0.72 μB."]}, "run_times": {"this_property": ["r²SCAN single point with independent-particle optics (8 atoms, 648 k-points, 64 empty bands, spin-polarised): 35 min on 4 vCPUs (AMD EPYC)."]}}